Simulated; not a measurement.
{"formula": "BaY2PdO5", "space_group": "P4/mbm", "property": "band gap under pressure", "method": {"name": "r²SCAN, from cells of slightly less and more volume with the shape and atoms relaxed, at 0 K", "program": "dft", "known_error": "In our tests of r²SCAN on nine mostly stiff crystals without moments, the gap's dE/d ln V was on average 1.0 eV from the measured one and its dE/dP 7 meV per GPa, though a soft crystal's error per GPa can be many times that."}, "notes": ["The remaining notes are on the crystal's structure and ground state.", "In our tests on compounds of Rh, Ir, Pd, Pt or Au with oxygen or a halogen, the gap in r²SCAN was typically 30 to 50% narrower than HSE06's, which may itself be too wide."], "values": {"gap_slope_with_pressure_meV_per_GPa": 20.5, "gap_slope_with_log_volume_eV": -3.0, "least_direct_gap_slope_with_log_volume_eV": -3.2, "hydrostatic_bulk_modulus_GPa": 146}, "structure": {"cell": {"a": 6.525, "c": 5.86}, "sites": [["Ba", "2a", 0, 0, 0], ["Y", "4h", 0.1736, 0.6736, 0.5], ["Pd", "2d", 0, 0.5, 0], ["O", "2b", 0, 0, 0.5], ["O", "8k", 0.3593, 0.8593, 0.2587]], "relaxed_in": "r²SCAN", "starting_structure": "a measured one from the Crystallography Open Database"}, "ground_state": {"method": "r²SCAN", "program": "dft", "energy_above_hull_meV_per_atom": 5, "band_gap_eV": 2.52, "magnetic_order": "none"}, "notes_on_the_results": {"notes": ["With 2% less and more volume (steps of 0.02 in ln V), and the shape and atoms relaxed, the pressure changes by +3.04 and −2.80 GPa, which is a bulk modulus of 146 GPa. Each 1% of volume changes a by 0.36% and c by 0.28%.", "The r²SCAN gap changes by +60 meV when squeezed and by −60 meV when stretched, so dE/d ln V is −3.00 eV and dE/dP is 20.5 meV per GPa.", "The least direct gap changes by +64 meV when squeezed and by −64 meV when stretched, so its dE/d ln V is −3.20 eV and its dE/dP is 21.9 meV per GPa."]}, "run_times": {"this_property": ["r²SCAN relaxation in a fixed cell, 5 runs (18 atoms, 144 k-points): from 9 s (1 step) to 13 s (3 steps) on 16 vCPUs (AMD EPYC), summing to 57 s.", "r²SCAN single point with band energies, 3 runs (18 atoms, 36 k-points, bands at 55 k-points): 7 to 8 s each on 16 vCPUs (AMD EPYC), summing to 23 s.", "Together these used 21 vCPU-minutes."]}}